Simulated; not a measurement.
{"material": "rutile TiO₂ with 1 Pb for Ti and 1 O vacancy in 16 formula units, in the lowest arrangement found, stress-free", "wanted": "its energy against competing phases", "series": ["rutile TiO₂ with 1 M for Ti and 1 O vacancy in 16 formula units, in the lowest arrangement found, stress-free: M changes", "rutile TiO₂ with n times 1 Pb for Ti and 1 O vacancy, in the lowest arrangement found, stress-free: the share changes", "rutile TiO₂ with 1 Pb for Ti in 16 formula units, made neutral, in the lowest arrangement found, stress-free: what makes it neutral changes"], "method": "Plane-wave PAW DFT in VASP 6.6.1 (a patched build, r10), at 0 K and without spin, in a neutral periodic cell, Ti₁₅PbO₃₁. It has a cutoff of 600 eV, mostly the GW potentials, a correction for Pulay stress, and 8 k-points, moved a quarter of a step off Γ. The learned potential PET-MAD relaxed all 8 distinct arrangements of the added and missing atoms. It then searched for distortions from 178 shaken starts, and PBEsol relaxed its lowest 3 minima and went on from the lowest. The arrangements had two searches, of which the second and longer favoured symmetric ones, and replaced the first only if PBEsol put it 3 meV per formula unit lower. Each functional relaxed the atoms and the lattice itself, and went on downhill wherever a vibration at Γ was unstable, alone or with a strain, whose stiffness was taken from the learned potential. So only distortions with this cell's period were tried. Each other phase has its own search and relaxations, in a cell and on a k-mesh of its own. The α-PbO₂-type and brookite cells had no test of their vibrations in DFT. HSE06's energies are for the r²SCAN+rVV10 structures, as PBEsol's on a fine k-mesh plus the hybrid's change from it on a coarse one.", "definitions": "A formula unit is that of the undoped host, TiO₂, with its share of any added or missing atoms. Energies have no zero-point or thermal part, and no surfaces. A cell's framework is the bonds of the cations on Ti's sites, up to 1.3 times each one's mean length. The cell counts as its phase while it keeps most of the ideal framework's bonds, gains few others, and keeps roughly its shape, so it may be tilted, distorted, or rebuilt around a dopant. Coordinations are Hoppe's effective ones.", "known_errors": ["Against measurements, where the first method is judged by marks that were set beforehand.", "The enthalpy from undoped rutile to anatase, brookite and α-PbO₂-type TiO₂, in r²SCAN+rVV10, PBEsol, the LDA and HSE06: 3 changes are off by 169%, 287%, 240% and 305% of their mean size (mark 50%); the sign is right in 0, 0, 0 and 0 of 3 (mark 100%). That misses.", "Every method here puts undoped anatase, brookite and α-PbO₂-type TiO₂ below rutile, though all three are measured to lie above it.", "In four cases, finer k-meshes moved these energies by up to 1.5 meV per formula unit (6% of that difference), and HSE06's by up to 4 meV (1% of that one).", "A doped cell is one arrangement, and not an average over them. So the arrangement, and the cell's shape, can decide the sign of a change, and of a trend with the share.", "The learned potential slightly favours polar forms. Of the first 135 cells that were searched again from another seed, two ended lower, by 1 and 4 meV per formula unit. "], "doubts": ["Some of these results are doubtful; see the notes after them."], "the anatase phase's energy over the rutile one's, in meV per formula unit": {"r²SCAN+rVV10": -5.6, "PBEsol": -55.9, "LDA": -32.0, "HSE06": -85.0, "methods_agree_on_the_sign": "yes"}, "the α-PbO₂-type phase's energy over the rutile one's, in meV per formula unit": {"r²SCAN+rVV10": -59.8, "PBEsol": -49.1, "LDA": -61.4, "HSE06": -37.0, "methods_agree_on_the_sign": "yes"}, "the brookite phase's energy over the rutile one's, in meV per formula unit": {"r²SCAN+rVV10": -45.3, "PBEsol": -62.6, "LDA": -57.0, "HSE06": -65.4, "methods_agree_on_the_sign": "yes"}, "changes": {"from": "rutile TiO₂, stress-free", "the anatase phase's energy over the rutile one's, in meV per formula unit": {"r²SCAN+rVV10": -1.3, "PBEsol": 6.9, "LDA": 2.6, "HSE06": 6.3, "methods_agree_on_the_sign": "too close to tell"}, "the α-PbO₂-type phase's energy over the rutile one's, in meV per formula unit": {"r²SCAN+rVV10": -33.2, "PBEsol": -26.7, "LDA": -32.9, "HSE06": -30.8, "methods_agree_on_the_sign": "yes"}, "the brookite phase's energy over the rutile one's, in meV per formula unit": {"r²SCAN+rVV10": -29.6, "PBEsol": -21.3, "LDA": -25.6, "HSE06": -24.6, "methods_agree_on_the_sign": "yes"}}, "each_phase_in_r²SCAN+rVV10": {"rutile": {"space_group": "Cm", "a_b_c_A": [4.627, 4.627, 2.963], "volume_per_formula_unit_A3": 31.71, "mean_bond_A_and_coordination": {"Ti": [1.941, 5.6], "Pb": [2.295, 4.3]}, "framework's_bonds": {"ideal": 93, "lost": 1, "new": 2}, "largest_shift_from_an_ideal_site_A": 0.91, "HSE06_gap_eV": 3.43}, "anatase": {"space_group": "Pm", "a_b_c_A": [3.786, 3.774, 9.64], "volume_per_formula_unit_A3": 34.43, "mean_bond_A_and_coordination": {"Ti": [1.936, 5.7], "Pb": [2.298, 4.1]}, "framework's_bonds": {"ideal": 93, "lost": 0, "new": 0}, "largest_shift_from_an_ideal_site_A": 0.98, "HSE06_gap_eV": 3.24}, "α-PbO₂-type": {"space_group": "P1", "a_b_c_A": [4.553, 5.508, 4.924], "volume_per_formula_unit_A3": 30.87, "mean_bond_A_and_coordination": {"Ti": [1.934, 5.4], "Pb": [2.373, 5.3]}, "framework's_bonds": {"ideal": 93, "lost": 0, "new": 2}, "largest_shift_from_an_ideal_site_A": 0.68, "HSE06_gap_eV": 3.78}, "brookite": {"space_group": "P1", "a_b_c_A": [9.252, 5.449, 5.139], "volume_per_formula_unit_A3": 32.38, "mean_bond_A_and_coordination": {"Ti": [1.933, 5.5], "Pb": [2.329, 4.2]}, "framework's_bonds": {"ideal": 93, "lost": 1, "new": 2}, "largest_shift_from_an_ideal_site_A": 0.98, "HSE06_gap_eV": 3.67}}, "notes_on_the_results": {"doubts": ["The rutile cell is partly rebuilt, since its framework has 2 bonds that the ideal phase lacks.", "The α-PbO₂-type cell is partly rebuilt, since its framework has 2 bonds that the ideal phase lacks.", "The brookite cell is partly rebuilt, since its framework has 2 bonds that the ideal phase lacks."]}, "run_times": ["a search with the learned potential PET-MAD, 4 runs (47 atoms): 237 to 556 s each on 16 vCPUs (AMD EPYC).", "a search with the learned potential PET-MAD, 4 runs (47 atoms): 259 to 704 s each on 32 vCPUs (AMD EPYC, Intel Xeon).", "PBEsol relaxation in VASP, 12 runs (47 atoms): 153 to 1,354 s each on 32 vCPUs (AMD EPYC, Intel Xeon).", "PBEsol forces on displaced atoms in VASP, 20 runs (47 atoms): 1,075 to 2,715 s each on 32 vCPUs (AMD EPYC, Intel Xeon).", "r²SCAN+rVV10 relaxation in VASP, 5 runs (47 atoms): 535 to 1,928 s each on 32 vCPUs (AMD EPYC, Intel Xeon).", "PBEsol permittivity and Born charges by perturbation theory in VASP, 3 runs (47 atoms): 1,843 to 3,381 s each on 32 vCPUs (AMD EPYC).", "r²SCAN+rVV10 forces on displaced atoms in VASP, 14 runs (47 atoms): 775 to 1,755 s each on 32 vCPUs (AMD EPYC, Intel Xeon).", "r²SCAN+rVV10 relaxation under constant forces in VASP, 5 runs (47 atoms): 1,911 to 3,021 s each on 32 vCPUs (AMD EPYC, Intel Xeon).", "r²SCAN+rVV10 levels on a fine mesh in VASP (47 atoms): 1,241 s on 32 vCPUs (AMD EPYC).", "PBEsol relaxation under constant forces in VASP, 3 runs (47 atoms): 708 to 1,314 s each on 32 vCPUs (AMD EPYC, Intel Xeon).", "PBEsol levels on a fine mesh in VASP, 5 runs (47 atoms): 883 to 1,035 s each on 32 vCPUs (AMD EPYC).", "LDA relaxation in VASP, 4 runs (47 atoms): 138 to 998 s each on 32 vCPUs (AMD EPYC, Intel Xeon).", "LDA forces on displaced atoms in VASP, 9 runs (47 atoms): 147 to 2,212 s each on 32 vCPUs (AMD EPYC, Intel Xeon).", "LDA permittivity and Born charges by perturbation theory in VASP (47 atoms): 2,374 s on 32 vCPUs (AMD EPYC).", "LDA relaxation under constant forces in VASP, 3 runs (47 atoms): 1,144 to 1,343 s each on 32 vCPUs (AMD EPYC, Intel Xeon).", "LDA levels on a fine mesh in VASP (47 atoms): 1,117 s on 32 vCPUs (AMD EPYC).", "HSE06 single point in VASP, 4 runs (47 atoms): 1,083 to 2,420 s each on 32 vCPUs (AMD EPYC, Intel Xeon).", "dielectric-dependent hybrid single point in VASP (47 atoms): 1,772 s on 32 vCPUs (AMD EPYC).", "forces on displaced atoms in VASP, with no result as it passed its time limit: 9,004 s on 32 vCPUs (Intel Xeon)."]}